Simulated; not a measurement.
{"formula": "Na4UMo4O16", "space_group": "I4_1/a", "property": "magnetic ground state among collinear orders", "method": {"name": "r²SCAN+U (U = 1 eV on uranium and 2.7 eV on Mo)", "program": "dft", "known_error": "On oxides and halides of Ce and uranium we have tested it on only two measured magnets, which are too few to give its error."}, "notes": ["The moments are spins alone, and a site's is that within a sphere whose radius is about 0.4 of its atom's shortest bond.", "The values with spin–orbit coupling rest on a further run, with no atom moved and the spins started along c. All the others leave it out. A small change in an actinide's spin doesn't show that the coupling matters little.", "The moments on uranium are the spins alone, without the orbital moment, which opposes the spin and is usually as large or larger. The real moments on uranium, and their order, may be quite different, or they may vanish.", "In our tests on UO₂, CeO₂ and CeF₃, the gap in r²SCAN+U was about 1 to 3 eV too narrow (against the measured gaps in Chen and Kaltsoyannis, J. Phys. Chem. C 126, 11426, 2022; Lukens et al., Chemical Science, 2023; and Itoh et al., Journal of Luminescence, 2009).", "With spin–orbit coupling a gap in r²SCAN+U is usually too narrow, so it needn't be nearer the real one than the gap without."], "caution": "Some of these results are doubtful; see the notes after them.", "structure": {"origin_choice": 2, "cell": {"a": 11.353, "c": 11.748}, "sites": [["Na", "16f", 0.118, 0.0313, 0.3443], ["U", "4a", 0, 0.25, 0.125], ["Mo", "16f", 0.0909, 0.0683, 0.8678], ["O", "16f", 0.0407, 0.4065, 0.7971], ["O", "16f", 0.061, 0.3642, 0.2856], ["O", "16f", 0.0855, 0.4255, 0.0603], ["O", "16f", 0.179, 0.4569, 0.4793]], "relaxed_in": "r²SCAN+U (U = 1 eV on uranium and 2.7 eV on Mo)", "starting_structure": "a calculated one from the Materials Project"}, "values": {"magnetic_order": "ferromagnetic", "kind_of_order_is_decided_in_this_method": false, "net_moment_μB_per_formula_unit": 2.0, "magnetisation_T": 0.062, "site_moments_μB": {"U": 1.71}, "with_spin_orbit": {"sizes_of_spin_moments_μB": {"U": 1.59}, "net_spin_moment_μB_per_formula_unit": 1.87}, "without_it_on_the_same_k_points": {"sizes_of_spin_moments_μB": {"U": 1.71}, "net_spin_moment_μB_per_formula_unit": 2.0}, "list_of_orders": [{"order": "parallel spins", "energy_meV_per_magnetic_atom": 0}, {"order": "spins opposed in 1/4 of the U–U pairs at 6.39 Å", "energy_meV_per_magnetic_atom": 0.1}, {"order": "spins opposed in half of the U–U pairs at 6.39 Å", "energy_meV_per_magnetic_atom": 0.2}, {"order": "spins opposed in 3/4 of the U–U pairs at 6.39 Å", "energy_meV_per_magnetic_atom": 0.3}, {"order": "spins opposed in all of the U–U pairs at 6.39 Å", "energy_meV_per_magnetic_atom": 0.4}]}, "ground_state": {"method": "r²SCAN+U", "program": "dft", "energy_above_hull_meV_per_atom": 0}, "notes_on_the_results": {"notes": ["By their coarse meshes of k-points, the list's energies can be several meV off.", "The lowest orders that were compared lie within 1 meV per magnetic atom of each other, so in this method the crystal would order only below about 10 K, if at all, unless other pairs of spins couple more strongly.", "The magnetic order is undecided, since the lowest states are too close to rank with confidence. One of them has opposed spins and no net moment, and the values are for another.", "This is the lowest state found from ten collinear starts. The list's distances and energies, per U, are from rougher runs with fewer k-points, on the structure relaxed from parallel spins. With the full k-points, and relaxed only where that promised a gain, the best other state lies 0.1 meV per U higher. The list leaves out the state without moments, which lies at +1378.", "An order of the f orbitals shifts atoms by up to 0.02 Å, which is averaged out in the structure that is given. Before that averaging, U has 8 O at 2.33 to 2.40 Å.", "The electrons with a U may settle in several states, and this is the lowest that a search found in this cell. The orbitals with a U have less symmetry than the starting structure, and the atoms were free to follow.", "The ground state's band edges weren't searched for again with spin–orbit coupling, so its gap with that may be too wide."]}}